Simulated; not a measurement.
{"what": "The passage of one Y atom through monolayer 1H-TaS₂ with one Ta vacancy.", "series": ["Metals through monolayer 1H-TaS₂ with one Ta vacancy (the metal changes)", "Y through openings in monolayer 1H-TaS₂ (the opening changes)", "Y through sheets with one metal vacancy (the sheet changes)"], "method": "Plane-wave PAW DFT in our DFT code, with a smooth cutoff about 330 eV, Gaussian smearing of 0.1 eV, a dipole correction and a search for lower electronic states at each minimum and top. Structures, and every value that names no other method, are from rev-vdW-DF2 on a shifted 2×2 k-mesh, at its own lattice constant. The values of r²SCAN+rVV10, RPBE are single points at those structures, and not their own minima or saddles. RPBE has no dispersion. In our tests r²SCAN+rVV10 made cells of this sheet magnetic with no guest, which is probably false and makes that method's values noisy. Each value under energies includes the change that rev-vdW-DF2 gave on a shifted 4×4 k-mesh. The periodic cell is neutral, with one guest, and the sheet free-standing, with no substrate, metal film or field. Energies are static, with no zero-point or thermal terms, and with collinear spin and no spin–orbit coupling.", "search": "The learned potential PET-MAD-S 1.6 proposed the structures: it dropped the atom on up to ten spots of each face (or of one, where they're alike) and put it at 16 random places in the sheet, all within 2.5 Å of the defect's middle. The minima and tops given here were then relaxed in rev-vdW-DF2, with every atom free and the cell fixed, the tops by a climbing elastic band. The atom was also dropped into the widest channel, and straight over the potential's best landing, in rev-vdW-DF2 itself. The path is the lowest over all those hops, which may be joined through copies by symmetry. Hops that looked far lower than the highest weren't climbed. No search was made for a path on which one of the sheet's atoms goes on in the guest's place, so a lower route may exist. Bands were split at their relaxed dips, which then count as stops.", "lab_check": "The barriers are unchecked, as we found no measured one for a metal's passage through a known opening. Against related measurements, mostly on supported sheets or bulk crystals, r²SCAN+rVV10 missed two of our marks. Taking a top under the free atom's energy plus 0.3 eV as passable, it gave 4 of 5 reported outcomes (3 of them inferred with DFT's help), but not the only one that was blocked, Au at bilayer silica. For K on graphene it gave a binding 46% (0.46 eV) stronger, and a height just over 7% lower, than those on graphite, against marks of 25% and 7%. It met our marks on 6 bond lengths in graphene's holes (1.2% off on average; 4 are EXAFS fits of N-doped carbon powders) and on adatoms' sites and magnetism (5 of 6 right, but not Co's site).", "known_errors": "The search can miss a lower path or minimum. A second one, with other random starts and twice the effort, moved 5 of 58 random cases' barriers by over 0.1 eV: one down by 0.4 eV (53%), and four up by 8 to 14%. Another learned potential led DFT to a barrier over 0.1 eV lower in 2 of 27 (by 4 to 5%), and to such a deeper minimum in 1 of 28 (by 7% of its binding). Cells about twice as large moved 10 barriers by 0.05 eV on average (1.5% of their mean, but 45% of the smallest), and their binding energies by up to 7%, though the cases that depend most on the k-mesh weren't among them. In 4 cases VASP, on the same structures, differed by up to 0.02 eV in the barrier (at most 8%) and up to 0.13 eV in the binding energy (29% of that one).", "definitions": "A minimum counts if the guest has pulled none of the sheet's atoms from its place and lies within 3.3 Å of the defect's axis, or else only where no other was found. A landing is the lowest such one that an atom dropped from that side relaxed into, which can lie within the sheet, or at which the proposed paths stopped at over 2.1 Å from the middle on that side, if the way from there has the same top. A barrier is the path's top over that landing, so it leaves out the energy to get away again afterwards. The binding energy is the free atom's and the empty sheet's, less that of the deepest minimum that counts, which needn't lie on the path. A height is over the sheet's middle plane, as that lies about the atom. The solid metal is hcp Y. Where the atom slides on from such a landing, over humps of under 0.1 eV, to a minimum that still lies over 0.2 Å on its side, that is the landing instead.", "empty_sheet": {"cell": "S32Ta15", "unstrained_lattice_constant_A": 3.325, "faces_are_alike": true, "widest_straight_channel_radius_to_the_nuclei_A": 1.86, "cell_moment_muB": {"rev-vdW-DF2": 0.0, "r²SCAN+rVV10": 0.96, "RPBE": 0.0}, "work_function_of_the_upper_face_eV": 5.86, "about": "This is the lowest form that was found from starts near the plain cut. One whose atoms have hopped to other sites could be lower.", "largest_move_as_the_opening_relaxed_A": 0.86}, "free_atom_moment_muB": {"rev-vdW-DF2": 1.0, "r²SCAN+rVV10": 1.0, "RPBE": 1.0}, "outcome": "From above the atom can stop at a height of 2.7 Å, but a way that never rises more than 0.1 eV above that leads on to a minimum that is 1.78 eV lower, in rev-vdW-DF2 on the coarser k-mesh. So that minimum is taken as the landing. In rev-vdW-DF2 the opening holds the atom 3.1 eV more tightly than the perfect sheet does, so getting away costs more than passing.", "energies": {"barrier_from_above_eV": {"rev-vdW-DF2": 0.01, "r²SCAN+rVV10": 0.0, "RPBE": 0.01}, "binding_energy_eV": {"rev-vdW-DF2": 9.75, "r²SCAN+rVV10": 10.38, "RPBE": 8.95}, "top_over_the_free_atom_eV": {"rev-vdW-DF2": -9.74, "r²SCAN+rVV10": -10.37, "RPBE": -8.93}, "deepest_minimum_over_the_solid_metal_eV": {"rev-vdW-DF2": -5.52}, "top_over_the_solid_metal_eV": {"rev-vdW-DF2": -5.51}, "deepest_minimum_over_an_adatom_on_the_perfect_sheet_eV": {"rev-vdW-DF2": -3.09, "r²SCAN+rVV10": -3.85, "RPBE": -3.08}, "top_over_an_adatom_on_the_perfect_sheet_eV": {"rev-vdW-DF2": -3.08, "r²SCAN+rVV10": -3.85, "RPBE": -3.06}}, "agreement": {"barrier_from_above": "The 3 functionals span 0.01 eV, and agree on the sign.", "binding_energy": "The 3 functionals span 1.43 eV (15% of rev-vdW-DF2's value), and agree on the sign.", "top_over_the_free_atom": "The 3 functionals span 1.44 eV (15% of rev-vdW-DF2's value), and agree on the sign."}, "landing_from_above": {"height_A": 0.29, "nearest_neighbours_A": {"S": [2.6, 2.6, 2.6, 2.73, 2.73, 2.73], "Ta": [3.43, 3.44, 3.44, 3.44, 3.45, 3.45]}, "guest_hirshfeld_moment_muB": 0.0, "guest_bader_charge_e": 1.78, "sheet_bonds_opened": ["S–S from 2.12 to 3.20 Å", "S–S from 2.13 to 3.19 Å"], "largest_move_of_a_sheet_atom_A": 1.08, "cell_moment_muB": {"rev-vdW-DF2": 0.0, "r²SCAN+rVV10": 0.09, "RPBE": 0.0}, "work_function_of_the_upper_face_eV": 6.12}, "top_of_the_path": {"height_A": -0.0, "nearest_neighbours_A": {"S": [2.65, 2.65, 2.66, 2.66, 2.66, 2.66], "Ta": [3.42, 3.42, 3.43, 3.43, 3.43, 3.44]}, "guest_hirshfeld_moment_muB": 0.0, "guest_bader_charge_e": 1.79, "sheet_bonds_opened": ["S–S from 2.12 to 3.20 Å", "S–S from 2.13 to 3.19 Å"], "largest_move_of_a_sheet_atom_A": 0.97, "cell_moment_muB": {"rev-vdW-DF2": 0.0, "r²SCAN+rVV10": 1.96, "RPBE": 0.0}, "work_function_of_the_upper_face_eV": 6.13, "energy_of_bending_the_sheet_alone_eV": 1.14}, "path": {"about": "From above to below, in rev-vdW-DF2, without the finer mesh. Energies count from the landing from above, and the images' include the smearing's entropy.", "steps": [{"minimum_eV": 0.0, "height_A": 0.29, "nearest_neighbours_A": {"S": [2.6, 2.6, 2.6, 2.73, 2.73, 2.73], "Ta": [3.43, 3.44, 3.44, 3.44, 3.45, 3.45]}}, {"hop": "climbed", "top_eV": 0.01, "images_height_A": [0.29, 0.14, -0.0, -0.17, -0.29], "images_eV": [0.0, 0.01, 0.01, 0.0, 0.01], "images_cell_moment_muB": [0, 0, 0, 0, 0]}, {"minimum_eV": 0.0, "height_A": -0.29, "nearest_neighbours_A": {"S": [2.6, 2.6, 2.6, 2.73, 2.73, 2.73], "Ta": [3.43, 3.44, 3.44, 3.44, 3.45, 3.45]}}], "crosses_this_far_from_the_axis_A": 0.0}, "structures": {"about": "Cartesian positions in Å, from rev-vdW-DF2, of the guest and of 24 of the sheet's atoms about its way.", "cell": [[13.302, 0.0, 0.0], [-6.651, 11.52, 0.0], [0.0, 0.0, 17.0]], "empty": ["S 1.64 -0.95 1.35", "S 1.39 -0.86 -0.76", "Ta -1.85 3.03 -0.14", "S -0.05 1.65 0.78", "S 0.00 1.89 -1.33", "S -1.63 4.79 1.53", "Ta 1.71 -3.12 0.14", "S 3.33 -3.81 -1.53", "Ta 3.54 0.04 0.10", "S 4.96 -0.98 -1.55", "Ta 1.81 3.04 -0.10", "S 3.31 1.97 1.58", "S 3.36 1.88 -1.58", "S 1.63 4.79 1.55", "S -4.95 -0.94 1.52", "S -3.30 -3.82 -1.52", "Ta -3.27 -0.07 -0.10", "S -1.78 -1.04 1.64", "S -1.80 -1.02 -1.65", "S -3.28 1.90 1.48", "S -3.36 1.91 -1.67", "Ta -1.69 -2.81 0.10", "S -0.03 -3.86 1.66", "S 0.01 -3.79 -1.48"], "landing_from_above": ["Y -0.01 0.00 0.35", "S 1.93 -1.10 1.70", "S 1.74 -1.00 -1.49", "Ta -1.68 2.99 0.01", "S 0.01 2.22 1.69", "S 0.00 2.01 -1.49", "S -1.69 4.86 1.59", "Ta 1.76 -2.94 0.01", "S 3.33 -3.86 -1.63", "Ta 3.42 -0.06 0.01", "S 5.02 -0.99 -1.59", "Ta 1.67 2.98 0.01", "S 3.32 1.91 1.53", "S 3.31 1.91 -1.53", "S 1.66 4.89 1.54", "S -5.06 -0.99 1.56", "S -3.35 -3.86 -1.60", "Ta -3.42 -0.03 0.01", "S -1.93 -1.11 1.69", "S -1.76 -1.01 -1.48", "S -3.31 1.92 1.54", "S -3.30 1.91 -1.53", "Ta -1.73 -2.96 0.02", "S 0.01 -3.83 1.54", "S 0.00 -3.81 -1.53"], "top_of_the_path": ["Y -0.01 0.00 0.00", "S 1.84 -1.05 1.60", "S 1.84 -1.05 -1.60", "Ta -1.68 3.00 0.00", "S 0.01 2.12 1.59", "S 0.01 2.12 -1.59", "S -1.68 4.84 1.60", "Ta 1.76 -2.95 0.00", "S 3.35 -3.87 -1.61", "Ta 3.42 -0.05 0.00", "S 5.05 -1.00 -1.57", "Ta 1.67 2.99 0.00", "S 3.31 1.91 1.53", "S 3.31 1.91 -1.53", "S 1.65 4.87 1.57", "S -5.04 -0.99 1.58", "S -3.37 -3.87 -1.58", "Ta -3.43 -0.03 0.00", "S -1.85 -1.06 1.59", "S -1.85 -1.06 -1.59", "S -3.31 1.91 1.53", "S -3.31 1.91 -1.53", "Ta -1.73 -2.96 0.00", "S 0.00 -3.82 1.54", "S 0.00 -3.82 -1.54"]}, "run_times": ["relaxation with rev-vdW-DF2 in our DFT code (3 atoms): 9 s on 8 vCPUs (AMD EPYC).", "starting structures, relaxed by the learned potential PET-MAD-S 1.6 (47 atoms): 48 s on 4 vCPUs (AMD EPYC).", "rev-vdW-DF2 relaxations in our DFT code, with searches for lower electronic states, 26 runs (47 to 48 atoms): 83 to 656 s each on 16 vCPUs (AMD EPYC, Intel Xeon).", "a search for resting places and paths, by the learned potential PET-MAD-S 1.6 (48 atoms): 103 s on 8 vCPUs (AMD EPYC).", "rev-vdW-DF2 climbing elastic band in our DFT code, with a search for lower electronic states at its top, 3 runs (48 atoms): 276 to 483 s each on 16 vCPUs (AMD EPYC, AMD EPYC 9755).", "single points in our DFT code, with searches for lower electronic states, by rev-vdW-DF2, r²SCAN+rVV10, RPBE, 4 runs (1 to 48 atoms): 60 to 1,686 s each on 16 vCPUs (AMD EPYC, Intel Xeon).", "single points in our DFT code, with searches for lower electronic states, by rev-vdW-DF2 (47 atoms): 363 s on 16 vCPUs (Intel Xeon).", "rev-vdW-DF2 relaxation of the solid metal in our DFT code (2 atoms): 22 s on 8 vCPUs (AMD EPYC)."]}